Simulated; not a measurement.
{"formula": "Ba2LaInSe4", "space_group": "P2/m", "property": "spin–orbit splittings at the band edges", "method": {"name": "r²SCAN with spin–orbit coupling", "program": "dft", "known_error": "In our tests on 11 semiconductors with no atom heavier than tellurium, r²SCAN's split-off energies were typically 5% under the measured ones (in Carrier and Wei, arXiv:cond-mat/0403409), while its gaps are usually too narrow, and its spin splittings have had only one test against measurement (Sakano et al., arXiv:1205.3005)."}, "notes": ["The bands, and so the gap, were made self-consistent with spin–orbit coupling, with no atom moved.", "The crystal has an inversion, which with time reversal keeps every level twofold, so no band's spins are split.", "Coordinates of k are in the reciprocal axes of the conventional cell."], "caution": "The crystal's structure or ground state is in some doubt; see the notes after the results.", "values": {"r²SCAN_gap_without_the_coupling_eV": 0.26, "r²SCAN_gap_with_the_coupling_eV": 0.25, "valence_top_at": "zone-boundary point k = (0, 0, 0.5)", "conduction_bottom_at": "Γ", "valence_spin_splitting_meV": 0, "valence_spin_splitting_coefficient_α_eV_Å": 0, "conduction_spin_splitting_meV": 0, "conduction_spin_splitting_coefficient_α_eV_Å": 0}, "structure": {"cell": {"a": 7.658, "b": 4.544, "c": 8.048, "beta": 108.99}, "sites": [["Ba", "1a", 0, 0, 0], ["Ba", "1f", 0, 0.5, 0.5], ["La", "1e", 0.5, 0.5, 0], ["In", "1g", 0.5, 0, 0.5], ["Se", "2m", 0.2703, 0, 0.7685], ["Se", "2n", 0.264, 0.5, 0.2341]], "relaxed_in": "r²SCAN+rVV10", "starting_structure": "a calculated one from the Alexandria database"}, "ground_state": {"method": "r²SCAN+rVV10", "program": "dft", "energy_above_hull_meV_per_atom": 115, "magnetic_order": "none"}, "notes_on_the_results": {"notes": ["Without the coupling, neither edge is a threefold level that lies clear of the other bands, so no split-off energy is given.", "The remaining notes are on the crystal's structure and ground state.", "In r²SCAN+rVV10, a gap as narrow as this crystal's is often half the real one, or less."]}, "run_times": {"this_property": ["r²SCAN single point, 2 runs (8 atoms): 8 s (36 k-points) and 15 s (144 k-points) on 4 vCPUs (AMD EPYC).", "r²SCAN single point with band energies (8 atoms, 96 k-points, bands at 163 k-points): 15 s on 16 vCPUs (Intel Xeon).", "r²SCAN single point with band energies, 2 runs (8 atoms, 96 k-points): 16 s (bands at 11 k-points) and 21 s (bands at 42 k-points) on 4 vCPUs (AMD EPYC).", "r²SCAN+SOC single point with band energies (8 atoms, 54 k-points, with a search for the band edges over many further k-points): 16 s on 16 vCPUs (AMD EPYC).", "Together these used 12 vCPU-minutes."]}}